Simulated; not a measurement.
{"formula": "Y2SeS2", "space_group": "Immm", "property": "Seebeck coefficient against doping and temperature", "of": {"carriers": "electrons"}, "method": {"name": "Boltzmann equation at a constant relaxation time, on r²SCAN's bands with spin–orbit coupling and without rVV10", "program": "The DFT code and BoltzTraP2 26.3.1", "known_error": "In our only tests with gaps over 1 eV in r²SCAN, on three oxides and TiCoSb, whose gaps reach 2.2 eV, it fell short of all 14 measured coefficients, typically by a third."}, "notes": ["BoltzTraP2 interpolated the bands from 287 k-points that symmetry leaves distinct, and misses further points near the edges by about 1 meV.", "Each mass is that of one parabolic band with as many electrons and the same conductivity or Seebeck coefficient.", "The values without an axis are for grains of all orientations side by side.", "While one sign of carrier conducts, the coefficient depends on how the relaxation time changes with energy, and not on its length. The second set of values has scattering in proportion to the density of states, which in doped crystals missed measurements by more, nearly always falling short, and sometimes had the wrong sign.", "Doping only moves the Fermi level in the static crystal's bands, which is crude at 10²¹ per cm³. Phonon drag and polarons are left out, and whether the crystal can be so doped or so heated isn't calculated.", "The remaining notes are on the crystal's structure and ground state.", "The gap in r²SCAN+rVV10 is typically 20 to 30% too narrow, by our tests."], "values": {"net_doping_per_cm3": [1e+18, 1e+19, 1e+20, 1e+21], "seebeck_coefficient_microvolt_per_K": {"300 K": [-429, -237, -87, -41], "600 K": [-531, -336, -162, -78], "900 K": [-606, -409, -227, -111]}, "seebeck_coefficient_with_scattering_by_density_of_states_microvolt_per_K": {"300 K": [-373, -186, -47, 9], "600 K": [-463, -268, -94, 0], "900 K": [-519, -322, -137, -20]}, "seebeck_coefficient_by_axis_microvolt_per_K": {"a": {"300 K": [-431, -240, -91, -41], "600 K": [-537, -341, -168, -74], "900 K": [-610, -414, -230, -102]}, "b": {"300 K": [-418, -225, -68, -76], "600 K": [-505, -309, -133, -150], "900 K": [-595, -399, -229, -196]}, "c": {"300 K": [-428, -236, -85, -34], "600 K": [-527, -331, -156, -73], "900 K": [-596, -400, -217, -106]}}, "conductivity_over_relaxation_time_1e18_per_ohm_m_s": {"300 K": [0.058, 0.58, 5.4, 39], "600 K": [0.054, 0.54, 5.1, 37], "900 K": [0.049, 0.49, 4.6, 36]}, "conductivity_over_relaxation_time_by_axis_1e18_per_ohm_m_s": {"a": {"300 K": [0.11, 1.1, 11, 86], "600 K": [0.11, 1.1, 10, 80], "900 K": [0.098, 0.98, 9.5, 75]}, "b": {"300 K": [0.018, 0.17, 1.4, 5.6], "600 K": [0.014, 0.14, 1.2, 7.3], "900 K": [0.012, 0.11, 1.0, 9.1]}, "c": {"300 K": [0.046, 0.45, 4.2, 25], "600 K": [0.042, 0.41, 3.9, 24], "900 K": [0.037, 0.36, 3.4, 24]}}, "fermi_level_above_the_conduction_band_bottom_eV": {"300 K": [-0.06, 0.0, 0.12, 0.39], "600 K": [-0.19, -0.06, 0.09, 0.37], "900 K": [-0.34, -0.16, 0.04, 0.34]}, "conductivity_mass_in_electron_masses": {"300 K": [0.49, 0.49, 0.52, 0.73], "600 K": [0.52, 0.53, 0.55, 0.75], "900 K": [0.58, 0.58, 0.61, 0.79]}, "seebeck_mass_in_electron_masses": {"300 K": [0.61, 0.61, 0.66, 1.4], "600 K": [0.67, 0.68, 0.74, 1.4], "900 K": [0.8, 0.8, 0.87, 1.4]}, "highest_power_factor_over_relaxation_time_1e10_W_per_m_K2_s": {"300 K": 6.4, "600 K": 23, "900 K": 44}, "doping_at_that_power_factor_per_cm3": {"300 K": 1e+21, "600 K": 1e+21, "900 K": 1e+21}, "seebeck_coefficient_at_that_power_factor_microvolt_per_K": {"300 K": -41, "600 K": -78, "900 K": -111}, "with_a_coefficient_of_at_least_100_microvolt_per_K": {"highest_power_factor_over_relaxation_time_1e10_W_per_m_K2_s": {"300 K": 4.2, "600 K": 17}, "doping_at_that_power_factor_per_cm3": {"300 K": 5e+19, "600 K": 4e+20}, "seebeck_coefficient_at_that_power_factor_microvolt_per_K": {"300 K": -123, "600 K": -101}}, "gap_of_these_bands_eV": 2.18}, "structure": {"cell": {"a": 4.02, "b": 5.37, "c": 12.638}, "sites": [["Y", "4i", 0, 0, 0.1608], ["Se", "2b", 0, 0.5, 0.5], ["S", "4j", 0.5, 0, 0.306]], "relaxed_in": "r²SCAN+rVV10", "starting_structure": "a calculated one, made by putting other elements into a structure from the Materials Project or the Crystallography Open Database and relaxing it with the learned potential PET-OMat"}, "ground_state": {"method": "r²SCAN+rVV10", "program": "dft", "energy_above_hull_meV_per_atom": 14, "magnetic_order": "none"}, "notes_on_the_results": {"notes": ["The bands have a gap of 2.18 eV, against a gap of 2.19 eV without spin–orbit coupling.", "Within 0.3 eV of their bottom, the conduction bands have minima at the zone-boundary point k = (0, 0, 1) (one valley). Here k is in the reciprocal axes of the conventional cell. Valleys with a barrier of under 15 meV between them count as one.", "The highest power factor is sought among the dopings of 10¹⁷ to 10²¹ per cm³ that give the coefficient the carriers' own sign, and leave the Fermi level within 0.5 eV of the gap. At 300, 600 and 900 K it is still rising at one of those limits. At 300 and 600 K its coefficient is under 100 μV/K in size, so the carriers' own conduction of heat would leave a poor thermoelectric."]}, "run_times": {"this_property": ["r²SCAN single point, 2 runs (5 atoms): 4 s (72 k-points) and 8 s (320 k-points) on 4 vCPUs (AMD EPYC).", "r²SCAN single point with band energies, 3 runs (5 atoms, 72 k-points): from 6 s (bands at 25 k-points) to 8 s (bands at 96 k-points) on 4 vCPUs (AMD EPYC), summing to 20 s.", "r²SCAN+SOC single point with band energies, 3 runs (5 atoms, 72 k-points): from 7 s (bands at 65 k-points) to 10 s (bands at 132 k-points) on 16 vCPUs (AMD EPYC), summing to 27 s.", "BoltzTraP2, band interpolation and Boltzmann transport (5 atoms, 7 bands, 287 irreducible k-points): 6 s on 4 vCPUs (AMD EPYC).", "BoltzTraP2, band interpolation and search for valleys (5 atoms, 7 bands, 287 irreducible k-points): 4 s on 4 vCPUs (AMD EPYC).", "Together these used 10 vCPU-minutes."]}}